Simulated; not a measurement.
{"property": "formation energy and charge levels of a defect in a 2D semiconductor or insulator", "host": "monolayer PtSe₂ (1T)", "formula": "PtSe2", "defect": "Ge on a site of Pt", "symbol": "Ge_Pt", "series": ["Atoms on a site of Pt, in monolayer PtSe₂, with what is put in changing", "Monolayers with Ge on the site of a cation, with the host changing"], "method": "Plane-wave PAW DFT in our DFT code, on a free-standing monolayer that repeats only in its plane, with no symmetry and no vibrations. r²SCAN+rVV10 made 49 rough relaxations in a cell of 36 sites at one k-point, from different sites, remade bonds, random moves and net spins, and from the lowest neutral shapes among 120 relaxations in a learned potential. The search had no starts from the learned potential PET-MAD. In 3,051 other cases its starts gave a neutral form over 0.1 eV (4% of a typical gap) below the other first starts' in 1.0%, and such a form of another defect in 2.4%. That test covered only neutral states. r²SCAN+rVV10 relaxed the lowest few at each charge in the main cell of 75 sites at Γ, and HSE06, which has no dispersion here, relaxed the lowest few of those, and each charge's shape at the next. r²SCAN+rVV10 also tried HSE06's lowest. rev-vdW-DF2 relaxed only r²SCAN+rVV10's lowest, or failing that HSE06's. Each of these three functionals has its own lattice, which is held. Forces were brought under 0.025 eV/Å. The charges from −2 to +2 were tried. The screened hybrid is a single point on HSE06's structure. It is r²SCAN with a share of exact exchange that follows the sheet's calculated screening, from 6% at short range to 100% at long range. Spin–orbit coupling is only in the values that name it, which are single points with any moment along the normal. Each listed charge's lowest state in the main cell was tested by our DFT code's search for lower electronic states. A charged cell is corrected to a lone defect by our own form of the dielectric-slab correction (after Komsa and others, Phys. Rev. X 4, 031044), with r²SCAN+rVV10's static polarisabilities and the far atoms' potentials.", "lab_check_and_known_error": "This kind missed its lab check for levels, sites and ionisation energies, and passed it for the type of doping. The levels were measured by tunnelling in Mo and W dichalcogenides on substrates, while these sheets are free, and are themselves uncertain by 0.1 to 0.35 eV. With spin–orbit shifts added, HSE06's one-electron levels missed 21 measured depths by 0.30 eV on average (14% of the gap, against a mark of 10%), mostly by being shallower, and ordered 87% of clearly different pairs rightly. Its charge transition levels missed 12 by 0.29 eV (15%), the screened hybrid's by 0.27 (14%), and both ordered only 55% rightly. HSE06 had the measured type of doping in 24 of 26 cases, and the site, shape or spin in 10 of 14, some of them measured on thicker crystals, and two hosts' ionisation energies missed by 3% on average. Before doubtful measurements were set aside those were 25 of 29, 10 of 15 and, for three hosts, 6%. No formation energy was checked against a measurement. In r²SCAN+rVV10, and mostly in Mo and W dichalcogenides, a cell about twice as large moved formation energies and levels by 0.02 eV on average (under 1% of the mean energy or gap), though a shallow carrier's can move by 0.2. In that functional VASP repeated 49 formation energies to 0.02 eV on average (0.7% of their mean size), and 99 levels to under 0.01 eV (0.3% of the gap). In 59 cases from across this kind, a search with three times the starts found an HSE06 state that was over 0.1 eV lower (4% of a typical gap) at 10 of 195 charges, by up to 0.85 eV, though at none in a Mo or W dichalcogenide.", "definitions": "A defect counts as named while its guests stay near their sites and no other atom leaves its own by most of a bond. Other defects of the same atoms, such as swaps, weren't searched in full. Charge transition levels are thermodynamic, between the lowest shapes and spins found at each charge, and include the weakly screened energy of charging a sheet in vacuum. Of the band gaps, only the screened hybrid's and G₀W₀'s have that energy too, so a level just beyond another method's edge (a negative depth) can be inside a free sheet's gap. The screened hybrid's depths can be a few tenths of an eV too large, as its gap is mostly wider than G₀W₀'s and lacks spin–orbit coupling. A substrate or a dielectric would narrow the gap, and make donors and acceptors shallower. A carrier spreads over the cell if its mean weight on the outer half of the atoms is over 60% of that on all. A charge that is only such a carrier isn't counted, and a method that doesn't hold a charge has no value for its levels. A defect that is positive at mid-gap acts as a donor, and one that is negative as an acceptor, while a neutral one may still be a deep trap. There two charges are given where a level lies within 0.1 eV, and a neutral defect's spread carrier counts as given up. The screening length is 2π times the in-plane polarisability. One-electron levels are Kohn–Sham eigenvalues above that method's valence band, aligned by the far atoms with no charge correction. They're among the ten bands on either side of the last filled one, less those that spread over the cell. Without spin or spin–orbit coupling each holds two electrons. HSE06's solid reservoirs have r²SCAN+rVV10's cells, which are scaled to its own minimum unless they hold layers, chains or molecules. In a limit that is rich in one of the host's elements, the monolayer sets the other's, and no further compound is considered. A method in which the monolayer is unstable against its elements has no such limits. Heights count from the bent sheet, and nearest atoms are in Å from the defect's middle, with z along the normal. Moments are Hirshfeld's. A small v is a vacancy.", "notes": ["HSE06 suits metals poorly, so its formation energies that rest on metallic Pt are less sure, though the levels don't rest on that. In HSE06, r²SCAN+rVV10 and rev-vdW-DF2 that metal has a cohesion of about 4.9, 6.1 and 5.9 eV an atom.", "At the charge +2, r²SCAN+rVV10 didn't hold a further hole at the defect.", "At the charge +1, r²SCAN+rVV10 didn't hold a further hole at the defect.", "In HSE06 the level to the charge -2 lies well inside the conduction band, and isn't listed.", "In the screened hybrid the charge -1 is stable over less than 0.15 eV, which is within the method's error."], "host_values": {"lattice_constants_Å": {"HSE06": [3.692], "r²SCAN+rVV10": [3.684], "rev-vdW-DF2": [3.719]}, "bonds_in_HSE06_Å": {"Pt–Se": [2.5]}, "band_gap_eV": {"HSE06": 1.98, "screened hybrid": 2.47, "r²SCAN+rVV10": 1.57, "rev-vdW-DF2": 1.3, "r²SCAN+rVV10 with spin–orbit coupling": 1.4, "G₀W₀ from r²SCAN, on HSE06's structure": 2.35}, "valence_band_from_the_vacuum_eV": {"HSE06": -6.13, "screened hybrid": -6.44, "r²SCAN+rVV10": -5.95, "rev-vdW-DF2": -5.86, "r²SCAN+rVV10 with spin–orbit coupling": -5.75}, "static_screening_length_in_r²SCAN+rVV10_Å": 45.9, "formation_energy_eV_per_formula_unit": {"HSE06": -1.55, "r²SCAN+rVV10": -1.06, "rev-vdW-DF2": -0.88}}, "formation_energy_when_neutral_eV": {"caution": "Some of these results are doubtful; see the notes after them.", "from diamond-structure Ge and fcc Pt": {"HSE06": 0.42, "r²SCAN+rVV10": 0.06, "rev-vdW-DF2": 0.01}, "on the two limits": "They are lower bounds, since a guest's own compounds with the host's elements may form first, which can raise them by several eV.", "Pt-rich, with Ge from diamond-structure Ge": {"HSE06": 0.42, "r²SCAN+rVV10": 0.06, "rev-vdW-DF2": 0.01}, "Se-rich, with Ge from diamond-structure Ge": {"HSE06": -1.13, "r²SCAN+rVV10": -1.0, "rev-vdW-DF2": -0.86}, "notes_on_the_results": {"caution": ["The defect overlaps its images, so this value depends on the cell's size. In r²SCAN+rVV10 it moves by +0.13 eV from Γ to the zone's boundary."]}}, "charge_with_the_Fermi_level_at_mid_gap": {"HSE06": "0", "screened hybrid": "0", "r²SCAN+rVV10": "0", "rev-vdW-DF2": "0"}, "charges_stable_within_the_gap": {"HSE06": [0], "screened hybrid": [0, -1]}, "charge_transition_levels": [{"transition": "(0/-1)", "from_the_vacuum_eV": {"HSE06": -3.89, "screened hybrid": -4.0, "r²SCAN+rVV10": -4.06, "r²SCAN+rVV10 with spin–orbit coupling": -4.05}, "above_the_valence_band_eV": {"HSE06": 2.25, "screened hybrid": 2.45, "r²SCAN+rVV10": 1.89, "r²SCAN+rVV10 with spin–orbit coupling": 1.7}, "below_the_conduction_band_eV": {"HSE06": -0.27, "screened hybrid": 0.03, "r²SCAN+rVV10": -0.32, "r²SCAN+rVV10 with spin–orbit coupling": -0.31}}], "agreement_of_the_methods": "HSE06, r²SCAN+rVV10 and rev-vdW-DF2 agree on the sign of the formation energy from the elements, and span 0.41 eV, or 98% of the largest. HSE06, screened hybrid, r²SCAN+rVV10 and rev-vdW-DF2 agree on its charge at mid-gap. From the vacuum, the 3 functionals' (0/-1) levels span 0.17 eV, or 9% of HSE06's gap.", "states": [{"charge": 0, "method": "HSE06", "net_spin_μB": 0, "structure": "One Ge lies on a site of Pt, with 6 Se at 2.56 Å.", "Bader_charges_e": ["Ge +1.09"], "one_electron_levels_in_the_gap_eV": {"HSE06": [], "r²SCAN+rVV10 with spin–orbit coupling": []}, "nearest_atoms": ["Ge 0.00 0.00 0.00", "Se 1.88 1.09 -1.35", "Se 1.88 -1.09 1.35", "Se 0.00 -2.17 -1.35", "Se -1.88 1.09 -1.35", "Se 0.00 2.17 1.35", "Se -1.88 -1.09 1.35", "Pt 1.84 -3.18 0.00", "Pt 3.67 0.00 0.00", "Pt -3.67 0.00 0.00", "Pt -1.84 3.18 0.00", "Pt 1.84 3.18 0.00", "Pt -1.84 -3.18 0.00"]}, {"charge": -1, "method": "HSE06", "net_spin_μB": 1, "structure": "One Ge lies on a site of Pt, with 6 Se at 2.55 (×3) and 2.58 (×3) Å.", "largest_moments_μB": ["Pt 0.08", "Pt 0.08", "Pt 0.08"], "Bader_charges_e": ["Ge +1.08"], "one_electron_levels_in_the_gap_eV": {"HSE06": ["1.77: up, filled, 63% on Se, 35% on Pt"], "r²SCAN+rVV10 with spin–orbit coupling": ["1.33: filled"]}, "charge_correction_eV": 0.73, "nearest_atoms": ["Ge 0.00 0.00 -0.01", "Se -1.87 1.08 -1.36", "Se 1.88 1.08 -1.36", "Se 0.00 -2.17 -1.36", "Se 0.00 2.19 1.35", "Se 1.90 -1.10 1.35", "Se -1.89 -1.10 1.35", "Pt -1.83 3.19 0.00", "Pt -3.68 -0.01 0.00", "Pt 1.85 -3.18 0.00", "Pt 3.68 -0.01 0.00", "Pt 1.83 3.19 0.00", "Pt -1.84 -3.18 0.00"]}], "run_times": ["r²SCAN+rVV10 single point in our DFT code (36 atoms): 16 s on 4 vCPUs (AMD EPYC).", "r²SCAN+rVV10 rough relaxations of the search, up to eight in turn, in our DFT code, 13 runs (36 atoms): 27 to 688 s each on 4 vCPUs (AMD EPYC 9755).", "relaxations with a learned potential, and not DFT (36 atoms): 4 s on one shared H100.", "r²SCAN+rVV10 single point in our DFT code, 5 runs (75 atoms): 33 to 154 s each on 16 vCPUs (AMD EPYC, AMD EPYC 9755).", "r²SCAN+rVV10 relaxation in our DFT code, 6 runs (75 atoms): 87 to 295 s each on 16 vCPUs (AMD EPYC 9755, Intel Xeon Platinum 8488C).", "HSE06 single point in our DFT code (75 atoms): 15 s on one H200.", "HSE06 relaxation in our DFT code, 3 runs (75 atoms): 12 to 20 s each on one H100.", "HSE06 search for a lower electronic state in our DFT code, 3 runs (75 atoms): 34 to 72 s each on one H100.", "r²SCAN+rVV10 search for a lower electronic state in our DFT code, 3 runs (75 atoms): 306 to 1,717 s each on 16 vCPUs (AMD EPYC 9755).", "screened hybrid single point in our DFT code (75 atoms): 23 s on one H200.", "screened hybrid single point with a search for a lower electronic state in our DFT code, 3 runs (75 atoms): 40 to 101 s each on one H100.", "rev-vdW-DF2 single point in our DFT code (75 atoms): 21 s on 16 vCPUs (AMD EPYC).", "rev-vdW-DF2 relaxation with a search for a lower electronic state in our DFT code, 3 runs (75 atoms): 60 to 304 s each on 16 vCPUs (AMD EPYC 9755, Intel Xeon 6975P-C).", "r²SCAN+rVV10 spin–orbit single point in our DFT code (75 atoms): 12 s on one H100.", "r²SCAN+rVV10 spin–orbit single point with a search for a lower electronic state in our DFT code, 3 runs (75 atoms): 18 to 55 s each on one H100."]}